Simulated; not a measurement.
{"molecule": "Ru(PhEt)(cod)", "what": "The cross section and rate for the ionisation of (1,5-cyclooctadiene)(ethylbenzene)ruthenium by electrons, with its polarisability, in the gas", "formula": "C16H22Ru", "ligands": {"PhEt": "ethylbenzene", "cod": "1,5-cyclooctadiene"}, "about": "Each species is calculated as one molecule in vacuum, in its lowest form found. Molecules are chosen to fill series, and some have never been made.", "series": ["The ions of Ru(cod)L (L neutral), in the gas", "The ions of Ru(PhEt)L (L neutral), in the gas"], "method": {"structure": "The lowest form found of the neutral, a singlet, from starts that the learned potential OrbMol-v2 proposed. It was relaxed in ωB97X-D3(BJ), in PySCF.", "cross_section": "The binary-encounter-Bethe (BEB) model of Kim and Rudd (Phys. Rev. A 50, 3954), a formula with no fitted constant, on the binding and kinetic energies of Hartree–Fock orbitals from PySCF 2.15.1. Those are in def2-TZVP. The level with the largest share (48%) of the orbital that ωB97X-D3(BJ)'s ion lacks is moved to ωB97M-V's vertical ionisation energy, as is any that lies above that, and the others keep Hartree–Fock's energies, which are often too deep. The rates depend strongly on those levels, so they're rougher than the peak. It's the total over all the ions that a collision gives, but leaves out excitation followed by autoionisation. Orbitals of like energies are listed together. Atoms beyond Ne have that basis uncontracted, and SBKJC core potentials, after Huo and Kim (Chem. Phys. Lett. 319, 576). Ionisation from those cores is left out.", "on_G₀W₀'s_levels": "The same sum, on ωB97X-D3(BJ)'s orbitals in that basis, with their binding energies from PySCF's G₀W₀ (density-fitted, by analytic continuation), and with no level moved. Each estimates a band of the photoelectron spectrum, without spin–orbit coupling, though beyond about 20 eV a real band often breaks up into satellites. Levels that DFT puts deeper than 40 eV only keep DFT's energies, and are marked so. A level's make-up is Löwdin's, in the free atoms' orbitals.", "dipole_and_polarisability": "ωB97M-V without its VV10 term, in PySCF, with all electrons in x2c-TZVPPall and diffuse functions. The polarisability is the electronic part alone, from the dipole in small static fields."}, "checks_against_measurements": ["On 1 measured peak cross section of a transition metal's compound, BEB on Hartree–Fock's levels is off by 0.30 Å² (2.0%), but that is too few to judge. BEB on G₀W₀'s levels is off by 9.7%.", "The rates, and the cross sections away from the peak, aren't checked.", "On 23 measured first photoelectron bands of transition metals' compounds (mostly closed shells), G₀W₀ is off by a mean of 0.25 eV (2.6%) and at most 0.7 eV, which passes the limit of 5% that was set beforehand. Their deeper levels aren't checked.", "On 16 measured polarisabilities (of hydrides, halides, three metallocenes and OsO4), ωB97M-V is off by a mean of 0.31 Å³ (3.6%), which passes the limit of 6% that was set beforehand, as do its trends. It had no case like this one, so this counts as unchecked."], "vertical_ionisation_energy_eV": {"ωB97M-V": 6.63, "PBE0-D3(BJ)": 6.57, "r²SCAN-D4": 6.61, "B2GP-PLYP-D3(BJ)": 6.98}, "Hartree–Fock_orbitals_[binding_eV,kinetic_eV,electrons]": [[7.1, 44.4, 2], [8.3, 54.5, 2, "moved to the ionisation energy"], [9.0, 54.2, 2], [9.1, 35.3, 2], [9.3, 41.4, 2], [9.6, 59.6, 2], [10.8, 33.8, 2], [11.1, 35.9, 2], [11.6, 34.8, 4], [12.6, 32.3, 4], [13.2, 33.1, 6], [13.5, 34.7, 2], [13.8, 32.6, 2], [14.3, 33.4, 4], [14.9, 29.4, 4], [15.1, 31.2, 2], [15.3, 27.1, 2], [15.9, 27.8, 2], [16.3, 26.1, 2], [16.4, 31.4, 2], [16.8, 29.8, 4], [17.5, 27.3, 2], [17.8, 33.9, 4], [18.2, 29.1, 2], [19.7, 28.0, 2], [19.7, 34.1, 2], [21.3, 36.1, 2], [21.9, 36.7, 2], [23.1, 38.7, 2], [23.9, 36.7, 4], [24.6, 37.9, 2], [27.4, 38.2, 6], [28.3, 41.5, 2], [29.5, 36.9, 4], [32.1, 38.8, 2], [58.6, 59.4, 6], [86.0, 37.1, 2], [305.5, 435.9, 32]], "BEB_cross_section_Å²": {"8 eV": 0.528, "10 eV": 1.85, "12 eV": 3.96, "15 eV": 8.38, "20 eV": 17.4, "30 eV": 30.8, "50 eV": 42.0, "70 eV": 44.4, "100 eV": 43.1, "200 eV": 34.2, "500 eV": 20.0, "1000 eV": 12.1}, "its_peak": {"eV": 74, "Å²": 44.4}, "BEB_rate_coefficient_for_Maxwellian_electrons_m³_per_s": {"kT = 2 eV": {"value": 2.4e-15, "with_the_methods'_highest_and_lowest_ionisation_energies": [2.2e-15, 2.5e-15]}, "kT = 3 eV": {"value": 1.4e-14, "with_the_methods'_highest_and_lowest_ionisation_energies": [1.3e-14, 1.4e-14]}, "kT = 5 eV": {"value": 7e-14, "with_the_methods'_highest_and_lowest_ionisation_energies": [6.9e-14, 7.1e-14]}, "kT = 10 eV": {"value": 3.3e-13, "with_the_methods'_highest_and_lowest_ionisation_energies": [3.2e-13, 3.3e-13]}}, "on_G₀W₀'s_levels": {"G₀W₀_levels_[binding_eV,kinetic_eV,electrons,make-up]": [[6.7, 46.8, 2, "54% C 2p, 36% Ru 4d"], [6.8, 58.7, 2, "77% Ru 4d"], [7.3, 59.0, 2, "74% Ru 4d, 20% C 2p"], [7.8, 54.1, 2, "68% Ru 4d, 27% C 2p"], [8.7, 36.9, 4, "78% C 2p"], [10.2, 34.7, 2, "77% C 2p"], [10.6, 36.2, 6, "73% C 2p"], [11.7, 31.0, 2, "56% C 2p, 41% H 1s"], [11.7, 37.1, 2, "70% C 2p"], [12.1, 34.5, 8, "69% C 2p, 26% H 1s"], [12.7, 32.8, 2, "68% C 2p, 27% H 1s"], [13.0, 33.9, 4, "76% C 2p"], [13.5, 33.3, 2, "73% C 2p, 21% H 1s"], [13.8, 28.7, 6, "74% C 2p, 20% H 1s"], [14.4, 28.5, 2, "72% C 2p, 23% H 1s"], [14.9, 27.3, 2, "65% C 2p, 26% H 1s"], [14.9, 33.0, 4, "73% C 2p, 20% H 1s"], [15.3, 28.3, 2, "72% C 2p, 22% H 1s"], [15.7, 29.8, 2, "53% C 2p, 30% H 1s"], [15.8, 33.6, 4, "64% C 2p, 23% H 1s"], [16.4, 27.1, 2, "56% C 2p, 28% H 1s"], [17.3, 35.4, 2, "46% C 2p, 28% C 2s"], [17.5, 28.0, 2, "57% C 2p, 25% H 1s"], [18.7, 37.0, 2, "40% C 2p, 31% C 2s"], [19.2, 37.0, 2, "47% C 2p, 27% C 2s"], [20.0, 39.4, 2, "49% C 2p, 32% C 2s"], [20.8, 37.5, 4, "41% C 2s, 34% C 2p"], [21.2, 38.7, 2, "45% C 2s, 34% C 2p"], [23.4, 39.1, 6, "60% C 2s, 20% C 2p"], [23.9, 42.3, 2, "58% C 2s, 26% C 2p"], [25.0, 37.5, 4, "64% C 2s"], [26.8, 39.4, 2, "68% C 2s"], [51.9, 59.8, 6, "98% Ru 4p", "DFT's"], [75.4, 37.4, 2, "93% Ru 4s", "DFT's"], [279.6, 435.5, 32, "99% C 1s", "DFT's"]], "BEB_cross_section_Å²": {"8 eV": 0.743, "10 eV": 2.85, "12 eV": 5.7, "15 eV": 11.9, "20 eV": 23.0, "30 eV": 38.5, "50 eV": 50.2, "70 eV": 52.1, "100 eV": 50.1, "200 eV": 39.1, "500 eV": 22.7, "1000 eV": 13.7}, "its_peak": {"eV": 70, "Å²": 52.1}, "BEB_rate_coefficient_for_Maxwellian_electrons_m³_per_s": {"kT = 2 eV": 3.5e-15, "kT = 3 eV": 1.9e-14, "kT = 5 eV": 9.4e-14, "kT = 10 eV": 4.1e-13}, "agreement": "Its first level, at 6.72 eV, is 1% above ωB97M-V's vertical ionisation energy without its spin–orbit shift. Its peak is 17% above that on Hartree–Fock's levels, and its rate at kT = 3 eV is 41% above theirs."}, "in_ωB97M-V": {"dipole_moment_D": 2.59, "mean_polarisability_Å³": 30.8}, "atoms_in_ωB97X-D3(BJ)_Å": "Ru 0.000 0.000 0.000; C 0.780 0.262 3.815; C 1.896 0.523 2.806; C 1.424 0.982 1.445; C 2.091 0.521 0.264; C 1.737 0.980 -1.043; C 0.617 1.814 -1.201; C -0.136 2.174 -0.045; C 0.301 1.817 1.269; H 0.050 -0.451 3.401; H 0.240 1.184 4.083; H 1.192 -0.157 4.746; H 2.598 1.277 3.203; H 2.486 -0.396 2.665; H 2.914 -0.190 0.371; H 2.296 0.631 -1.913; H 0.288 2.126 -2.194; H -1.051 2.759 -0.162; H -0.286 2.140 2.130; C -1.223 -2.528 1.307; C -2.274 -1.421 1.461; C -2.040 -0.279 0.486; C -1.862 -0.452 -0.920; C -1.933 -1.824 -1.591; C -0.542 -2.456 -1.724; C 0.405 -1.971 -0.637; C 0.093 -1.974 0.758; H -1.591 -3.332 0.649; H -1.040 -3.009 2.281; H -3.302 -1.823 1.362; H -2.210 -1.003 2.479; H -2.498 0.667 0.804; H -2.189 0.383 -1.551; H -2.393 -1.720 -2.587; H -2.611 -2.480 -1.022; H -0.600 -3.563 -1.737; H -0.105 -2.161 -2.692; H 1.465 -2.096 -0.895; H 0.949 -2.084 1.437", "run_times": ["ωB97X-D3(BJ) relaxations of a neutral species, with its vibrations, and its single points in four functionals and with spin–orbit coupling, and its ions at that structure, its Hartree–Fock orbitals and its dipole in small fields, in PySCF (39 atoms): 4,338 s on 32 vCPUs (AMD EPYC).", "ωB97X-D3(BJ) single points of a neutral and its cation, with the neutral's Hartree–Fock orbitals and G0W0 levels, in PySCF (39 atoms): 2,254 s on 32 vCPUs (Intel Xeon)."]}